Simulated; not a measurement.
{"material": "amorphous Si₁O₀.₈N₀.₈ on InGaP₂", "family": "amorphous insulators on silicon, germanium and other cubic channels", "design": {"channel": "InGaP2", "host": "Si", "guest": null, "share": 0.1, "nitrogen": 0.5}, "what": "one periodic stack of amorphous Si₁O₀.₈N₀.₈ and InGaP₂(001), with two interfaces", "formula": "Ga24In24N54O55P40Si62", "method": "A stack is periodic, with two abrupt interfaces on InGaP₂(001), and has no native oxide, interlayer, hydrogen or fixed charge. Both of the channel's faces end in Ga and In. The insulator has just enough extra anions to take the electrons of the faces' cut bonds. The channel is an unstrained, ordered cell of eight atoms, and not a random alloy. The insulator was melted and quenched between the faces by the learned potential PET-MAD, with every mass set to 25 u, under restraints that keep the channel whole, its back bonds free of anions, the anions apart and the film unpolarised. Then r²SCAN relaxed it for up to about eight steps at one k-point, with the channel's inner planes held, and lined up the two sides by the potentials at their atoms. The insulator's edges are medians over 5 cells of the glass alone, which PET-MAD quenched and r²SCAN relaxed. They are from PBE0 with 1/ε∞ of exact exchange, in one snapshot of PET-MAD's zero-point and 300 K vibrations. The channel's edges are HSE06's at r²SCAN's lattice, with the valence edge raised as spin–orbit coupling raises r²SCAN's. The code is our DFT code, but for the channel's lattice and spin–orbit shift and the glass's ε∞, which are VASP's.", "check_against_measurements": {"summary": "This method failed its check, against internal photoemission from one group on 12 channels and photoemission from seven groups on silicon. Between channels, a change in the insulator's conduction edge over the channel's valence edge was 0.68 eV off (root mean square), where 0.5 was allowed and predicting no change gives 0.70. A change of insulator was 0.69 eV off for electrons, against 0.64, and 0.87 for holes, against 0.92. Without silica, both were about twice as far off as predicting no change. Against internal photoemission, the conduction edges of insulators other than silica lay 0.5 eV too low on silicon, on average, and 0.5 eV too high on germanium. Barriers for holes were 0.7 eV too high on average, and Al₂O₃'s and HfO₂'s on silicon 0.9 to 2.3 eV too high. Nine of the alloy channels weren't compared, SiGe among them. The channel's gap, which the barrier for electrons subtracts, is unchecked, as are the density, the permittivity and the bonds.", "properties": {}}, "caveats": ["The potential feels no long-range field, and it sets where the ions near the interface end up, and so the interface's dipole. Melting eight pairs again in r²SCAN moved their mean barriers by up to 0.7 eV, and the standard errors leave that out.", "A stack has a gap if r²SCAN gives it over 0.3 eV at its one k-point. The others are averaged in, and the mean is unsound if they are the majority.", "By our own rule, a cell is partly crystallised if its cations' strongest Bragg peak is over half a perfect crystal's. Glassy ones have 0.15 to 0.4 of it, and some lie between.", "The hybrid's gaps of these glasses can miss those of real films by about 2 eV either way. Silica's is 9.9 eV against a measured 8.9 (Afanas'ev and Stesmans, 2000)."], "this_stack": {"electron_barrier_ev": 3.401, "hole_barrier_ev": 1.285, "r2scan_gap_at_one_k_point_ev": 0.516}, "mean_of_all_stacks": {"electron_barrier_ev": 2.979, "hole_barrier_ev": 1.707, "percent_with_a_gap": 60.0}, "partly_crystallised": false, "strongest_bragg_peak_of_the_cations": 0.166, "mean_atom_of_the_channel_faces": {"bonds_to_insulator_anions": 1.875, "bonds_to_insulator_cations": 0.375, "bonds_along_the_face": 0.0, "share_with_under_four_bonds": 0.25}, "largest_force_left_ev_angstrom": 0.122, "quench_ps": 13.8, "structure_from_learned_potential": {"lattice_angstrom": [[11.355, 0.0, 0.0], [0.0, 11.355, 0.0], [0.0, 0.0, 33.902]], "sites_fractional": [["Ga", 0.0457, 0.0314, 0.4136], ["In", 0.2806, 0.2843, 0.419], ["Ga", 0.0019, 0.5125, 0.4123], ["In", 0.2867, 0.7839, 0.4263], ["Ga", 0.5056, 0.9958, 0.4018], ["In", 0.7499, 0.2446, 0.4166], ["Ga", 0.4788, 0.4839, 0.4074], ["In", 0.7714, 0.7608, 0.4407], ["P", 0.1202, 0.3784, 0.3763], ["P", 0.3888, 0.1418, 0.3729], ["P", 0.1315, 0.8759, 0.3779], ["P", 0.3863, 0.6396, 0.3777], ["P", 0.6247, 0.3802, 0.3755], ["P", 0.9004, 0.1331, 0.377], ["P", 0.6332, 0.8549, 0.3769], ["P", 0.8788, 0.6458, 0.3806], ["Ga", 0.0081, 0.2568, 0.3337], ["In", 0.2547, 0.0061, 0.334], ["Ga", 0.0029, 0.7567, 0.3364], ["In", 0.2523, 0.5067, 0.3349], ["Ga", 0.5051, 0.2538, 0.332], ["In", 0.7539, 0.9975, 0.3365], ["Ga", 0.5073, 0.7528, 0.3341], ["In", 0.7601, 0.5144, 0.3351], ["P", 0.1144, 0.125, 0.2931], ["P", 0.3856, 0.375, 0.2931], ["P", 0.1144, 0.625, 0.2931], ["P", 0.3856, 0.875, 0.2931], ["P", 0.6144, 0.125, 0.2931], ["P", 0.8856, 0.375, 0.2931], ["P", 0.6144, 0.625, 0.2931], ["P", 0.8856, 0.875, 0.2931], ["Ga", 0.0, 0.0, 0.2512], ["In", 0.25, 0.25, 0.2512], ["Ga", 0.0, 0.5, 0.2512], ["In", 0.25, 0.75, 0.2512], ["Ga", 0.5, 0.0, 0.2512], ["In", 0.75, 0.25, 0.2512], ["Ga", 0.5, 0.5, 0.2512], ["In", 0.75, 0.75, 0.2512], ["P", 0.1144, 0.375, 0.2093], ["P", 0.3856, 0.125, 0.2093], ["P", 0.1144, 0.875, 0.2093], ["P", 0.3856, 0.625, 0.2093], ["P", 0.6144, 0.375, 0.2093], ["P", 0.8856, 0.125, 0.2093], ["P", 0.6144, 0.875, 0.2093], ["P", 0.8856, 0.625, 0.2093], ["Ga", 0.0, 0.25, 0.1675], ["In", 0.25, 0.0, 0.1675], ["Ga", 0.0, 0.75, 0.1675], ["In", 0.25, 0.5, 0.1675], ["Ga", 0.5, 0.25, 0.1675], ["In", 0.75, 0.0, 0.1675], ["Ga", 0.5, 0.75, 0.1675], ["In", 0.75, 0.5, 0.1675], ["P", 0.1144, 0.125, 0.1256], ["P", 0.3856, 0.375, 0.1256], ["P", 0.1144, 0.625, 0.1256], ["P", 0.3856, 0.875, 0.1256], ["P", 0.6144, 0.125, 0.1256], ["P", 0.8856, 0.375, 0.1256], ["P", 0.6144, 0.625, 0.1256], ["P", 0.8856, 0.875, 0.1256], ["Ga", 0.9955, 0.0059, 0.0841], ["In", 0.2513, 0.2488, 0.0828], ["Ga", 0.0094, 0.4928, 0.0848], ["In", 0.2523, 0.7474, 0.0849], ["Ga", 0.4999, 0.9982, 0.0835], ["In", 0.7638, 0.2334, 0.0828], ["Ga", 0.5033, 0.4987, 0.0848], ["In", 0.7458, 0.7507, 0.0821], ["P", 0.1117, 0.3661, 0.0393], ["P", 0.3843, 0.1141, 0.0405], ["P", 0.1282, 0.8913, 0.0457], ["P", 0.3752, 0.6084, 0.0425], ["P", 0.6231, 0.3717, 0.0449], ["P", 0.8741, 0.0954, 0.0376], ["P", 0.5992, 0.8677, 0.0366], ["P", 0.8938, 0.6202, 0.0441], ["Ga", 0.9949, 0.2196, 0.9979], ["In", 0.2283, 0.0258, 0.993], ["Ga", 0.005, 0.7656, 0.0124], ["In", 0.2538, 0.4731, 0.9947], ["Ga", 0.5186, 0.2335, 0.0066], ["In", 0.7229, 0.9228, 0.9762], ["Ga", 0.4398, 0.7668, 0.0052], ["In", 0.798, 0.4519, 0.0094], ["N", 0.11, 0.7465, 0.9616], ["N", 0.0022, 0.6112, 0.7825], ["Si", 0.6733, 0.0529, 0.4688], ["O", 0.8562, 0.4847, 0.9177], ["N", 0.4291, 0.415, 0.9042], ["N", 0.2072, 0.7343, 0.8831], ["Si", 0.5206, 0.8708, 0.5607], ["O", 0.5488, 0.0328, 0.4932], ["Si", 0.2969, 0.0154, 0.6757], ["N", 0.2369, 0.4149, 0.7421], ["O", 0.0233, 0.6134, 0.5161], ["Si", 0.7604, 0.7599, 0.5698], ["Si", 0.7691, 0.261, 0.5233], ["O", 0.0218, 0.9745, 0.6055], ["O", 0.4197, 0.9531, 0.8941], ["Si", 0.8555, 0.8519, 0.7081], ["Si", 0.7098, 0.1651, 0.608], ["O", 0.7594, 0.7419, 0.6949], ["O", 0.5414, 0.8401, 0.6666], ["N", 0.6169, 0.8382, 0.9284], ["N", 0.9741, 0.1653, 0.6572], ["N", 0.0664, 0.3854, 0.8087], ["Si", 0.9274, 0.7449, 0.7888], ["N", 0.0051, 0.8513, 0.8959], ["Si", 0.3535, 0.1788, 0.8017], ["Si", 0.1352, 0.3168, 0.7652], ["Si", 0.6478, 0.2389, 0.6734], ["Si", 0.1488, 0.0846, 0.4847], ["Si", 0.4485, 0.6579, 0.7769], ["Si", 0.4313, 0.5642, 0.9208], ["N", 0.4079, 0.8645, 0.5252], ["Si", 0.7561, 0.6679, 0.6551], ["Si", 0.58, 0.5838, 0.5914], ["O", 0.9436, 0.4271, 0.4584], ["N", 0.5088, 0.7424, 0.5892], ["N", 0.5133, 0.4591, 0.5843], ["Si", 0.3746, 0.4104, 0.7616], ["Si", 0.0614, 0.7411, 0.8646], ["Si", 0.4589, 0.0566, 0.7431], ["O", 0.1234, 0.1649, 0.5228], ["Si", 0.7272, 0.3704, 0.8281], ["Si", 0.1901, 0.4691, 0.6964], ["Si", 0.1347, 0.2851, 0.8384], ["N", 0.5811, 0.1465, 0.6385], ["N", 0.9935, 0.8267, 0.8258], ["O", 0.5734, 0.3057, 0.7084], ["Si", 0.586, 0.2699, 0.7569], ["N", 0.0558, 0.5493, 0.7], ["N", 0.6249, 0.4314, 0.8554], ["N", 0.8445, 0.4716, 0.8343], ["N", 0.7092, 0.1593, 0.5556], ["O", 0.7243, 0.3977, 0.5181], ["N", 0.8883, 0.3301, 0.9762], ["O", 0.5744, 0.5488, 0.9299], ["Si", 0.4235, 0.9601, 0.4862], ["Si", 0.2467, 0.8598, 0.5212], ["N", 0.4015, 0.4043, 0.4475], ["Si", 0.1429, 0.3797, 0.6153], ["O", 0.8698, 0.5933, 0.6467], ["Si", 0.1762, 0.2112, 0.9259], ["O", 0.6122, 0.1338, 0.9734], ["Si", 0.9988, 0.8247, 0.9427], ["O", 0.7312, 0.7789, 0.6199], ["N", 0.7765, 0.9444, 0.4659], ["O", 0.2717, 0.0077, 0.4981], ["O", 0.3067, 0.5448, 0.5102], ["N", 0.3065, 0.5878, 0.9484], ["O", 0.1803, 0.1482, 0.4427], ["N", 0.2051, 0.7788, 0.4812], ["O", 0.3749, 0.3558, 0.5271], ["O", 0.7853, 0.891, 0.8723], ["Si", 0.9205, 0.9165, 0.8602], ["N", 0.3525, 0.7049, 0.8104], ["N", 0.1076, 0.1383, 0.9637], ["Si", 0.4077, 0.3641, 0.5793], ["Si", 0.6479, 0.179, 0.9293], ["Si", 0.3334, 0.7159, 0.8569], ["Si", 0.2425, 0.4423, 0.5366], ["O", 0.908, 0.3869, 0.6785], ["O", 0.7388, 0.187, 0.4802], ["N", 0.6186, 0.6131, 0.642], ["O", 0.5426, 0.5235, 0.4997], ["O", 0.6665, 0.9266, 0.8006], ["Si", 0.8608, 0.2569, 0.6678], ["N", 0.2183, 0.2382, 0.8005], ["N", 0.6797, 0.8825, 0.5525], ["N", 0.001, 0.601, 0.8623], ["O", 0.902, 0.7781, 0.5711], ["N", 0.5935, 0.1192, 0.7559], ["Si", 0.8346, 0.3491, 0.9307], ["N", 0.8023, 0.0453, 0.6099], ["N", 0.4307, 0.7023, 0.8948], ["Si", 0.9305, 0.0213, 0.6396], ["O", 0.0496, 0.4884, 0.6215], ["Si", 0.9136, 0.9368, 0.4879], ["O", 0.6123, 0.7643, 0.8514], ["Si", 0.2436, 0.722, 0.9381], ["N", 0.7478, 0.2866, 0.6345], ["O", 0.0732, 0.2844, 0.5868], ["N", 0.4599, 0.5193, 0.7655], ["N", 0.6804, 0.3263, 0.9286], ["O", 0.4157, 0.225, 0.5896], ["O", 0.9113, 0.2681, 0.5288], ["N", 0.4386, 0.2809, 0.7749], ["Si", 0.7743, 0.0102, 0.5611], ["Si", 0.5793, 0.7569, 0.6317], ["O", 0.174, 0.7178, 0.7359], ["O", 0.7723, 0.9417, 0.7343], ["O", 0.4146, 0.3349, 0.9795], ["N", 0.1321, 0.8593, 0.5494], ["O", 0.7409, 0.6168, 0.4781], ["O", 0.7826, 0.6728, 0.8914], ["N", 0.1269, 0.2268, 0.8805], ["Si", 0.4173, 0.4615, 0.4934], ["O", 0.3456, 0.0424, 0.6318], ["Si", 0.0427, 0.6563, 0.7359], ["Si", 0.8584, 0.5591, 0.8768], ["Si", 0.4666, 0.8367, 0.9195], ["O", 0.1752, 0.083, 0.6815], ["O", 0.7704, 0.2321, 0.8404], ["Si", 0.985, 0.5096, 0.8188], ["O", 0.9514, 0.7959, 0.4753], ["O", 0.7583, 0.1031, 0.911], ["N", 0.9464, 0.7743, 0.7395], ["O", 0.9239, 0.0595, 0.857], ["Si", 0.6614, 0.785, 0.8076], ["O", 0.5039, 0.999, 0.5826], ["O", 0.5443, 0.1524, 0.8983], ["Si", 0.4597, 0.1039, 0.6121], ["O", 0.5774, 0.7183, 0.7773], ["O", 0.4125, 0.7158, 0.7272], ["N", 0.0643, 0.2452, 0.7315], ["N", 0.0266, 0.0147, 0.468], ["Si", 0.4587, 0.8418, 0.7054], ["N", 0.4144, 0.9177, 0.4395], ["N", 0.0964, 0.5916, 0.449], ["O", 0.791, 0.7307, 0.8012], ["O", 0.2757, 0.5862, 0.6828], ["O", 0.6284, 0.0949, 0.425], ["N", 0.9199, 0.9161, 0.6719], ["O", 0.3598, 0.0571, 0.7769], ["Si", 0.0493, 0.2758, 0.5398], ["N", 0.1726, 0.3429, 0.6641], ["Si", 0.2776, 0.7177, 0.7046], ["N", 0.9036, 0.9763, 0.5363], ["Si", 0.4159, 0.0979, 0.8902], ["Si", 0.8394, 0.1628, 0.875], ["N", 0.36, 0.8268, 0.9588], ["N", 0.5248, 0.9237, 0.7381], ["O", 0.2192, 0.3487, 0.9419], ["O", 0.3875, 0.1409, 0.8459], ["Si", 0.0732, 0.7077, 0.4818], ["N", 0.2623, 0.4185, 0.5857], ["N", 0.3143, 0.8636, 0.6885], ["Si", 0.588, 0.4234, 0.9014], ["Si", 0.0385, 0.498, 0.4861], ["Si", 0.6984, 0.7878, 0.8888], ["N", 0.3289, 0.1708, 0.9237], ["O", 0.9052, 0.2653, 0.8999], ["Si", 0.3619, 0.3183, 0.9347], ["Si", 0.002, 0.8928, 0.5672], ["N", 0.6965, 0.6196, 0.5579], ["N", 0.1137, 0.3979, 0.5167], ["O", 0.7658, 0.1975, 0.6994], ["Si", 0.97, 0.503, 0.6615], ["N", 0.8949, 0.8455, 0.9753], ["Si", 0.6835, 0.5402, 0.513], ["Si", 0.0971, 0.2056, 0.6861], ["O", 0.6832, 0.3425, 0.7817], ["O", 0.3949, 0.0877, 0.7021], ["Si", 0.6558, 0.9806, 0.7566]]}, "structure_after_r2scan": {"lattice_angstrom": [[11.355, 0.0, 0.0], [0.0, 11.355, 0.0], [0.0, 0.0, 33.902]], "sites_fractional": [["Ga", 0.036, 0.0293, 0.4141], ["In", 0.2691, 0.2779, 0.4198], ["Ga", 0.992, 0.5095, 0.4122], ["In", 0.2745, 0.7784, 0.4274], ["Ga", 0.495, 0.9917, 0.4031], ["In", 0.7427, 0.2401, 0.4187], ["Ga", 0.471, 0.4783, 0.4098], ["In", 0.7563, 0.7548, 0.4413], ["P", 0.1135, 0.3764, 0.3765], ["P", 0.3826, 0.1397, 0.3733], ["P", 0.1241, 0.874, 0.3784], ["P", 0.383, 0.637, 0.3791], ["P", 0.6191, 0.376, 0.3768], ["P", 0.8932, 0.1333, 0.3773], ["P", 0.6256, 0.8533, 0.3777], ["P", 0.8718, 0.6454, 0.3806], ["Ga", 0.0045, 0.2541, 0.3336], ["In", 0.2502, 0.0019, 0.3346], ["Ga", 0.9994, 0.7539, 0.3365], ["In", 0.2499, 0.5039, 0.3358], ["Ga", 0.5022, 0.2513, 0.3326], ["In", 0.7506, 0.9949, 0.3372], ["Ga", 0.5039, 0.7491, 0.3345], ["In", 0.7553, 0.5101, 0.3359], ["P", 0.1144, 0.125, 0.2931], ["P", 0.3856, 0.375, 0.2931], ["P", 0.1144, 0.625, 0.2931], ["P", 0.3856, 0.875, 0.2931], ["P", 0.6144, 0.125, 0.2931], ["P", 0.8856, 0.375, 0.2931], ["P", 0.6144, 0.625, 0.2931], ["P", 0.8856, 0.875, 0.2931], ["Ga", 0.0, 0.0, 0.2512], ["In", 0.25, 0.25, 0.2512], ["Ga", 0.0, 0.5, 0.2512], ["In", 0.25, 0.75, 0.2512], ["Ga", 0.5, 0.0, 0.2512], ["In", 0.75, 0.25, 0.2512], ["Ga", 0.5, 0.5, 0.2512], ["In", 0.75, 0.75, 0.2512], ["P", 0.1144, 0.375, 0.2093], ["P", 0.3856, 0.125, 0.2093], ["P", 0.1144, 0.875, 0.2093], ["P", 0.3856, 0.625, 0.2093], ["P", 0.6144, 0.375, 0.2093], ["P", 0.8856, 0.125, 0.2093], ["P", 0.6144, 0.875, 0.2093], ["P", 0.8856, 0.625, 0.2093], ["Ga", 0.0, 0.25, 0.1675], ["In", 0.25, 0.0, 0.1675], ["Ga", 0.0, 0.75, 0.1675], ["In", 0.25, 0.5, 0.1675], ["Ga", 0.5, 0.25, 0.1675], ["In", 0.75, 0.0, 0.1675], ["Ga", 0.5, 0.75, 0.1675], ["In", 0.75, 0.5, 0.1675], ["P", 0.1144, 0.125, 0.1256], ["P", 0.3856, 0.375, 0.1256], ["P", 0.1144, 0.625, 0.1256], ["P", 0.3856, 0.875, 0.1256], ["P", 0.6144, 0.125, 0.1256], ["P", 0.8856, 0.375, 0.1256], ["P", 0.6144, 0.625, 0.1256], ["P", 0.8856, 0.875, 0.1256], ["Ga", 0.9942, 0.0064, 0.0839], ["In", 0.2482, 0.2509, 0.0823], ["Ga", 0.007, 0.494, 0.0848], ["In", 0.2506, 0.7484, 0.0847], ["Ga", 0.4977, 0.999, 0.0832], ["In", 0.7614, 0.2355, 0.0821], ["Ga", 0.5021, 0.4998, 0.0845], ["In", 0.7433, 0.7523, 0.0816], ["P", 0.1014, 0.3631, 0.0398], ["P", 0.3798, 0.1134, 0.041], ["P", 0.1271, 0.8924, 0.0453], ["P", 0.3698, 0.6058, 0.0423], ["P", 0.6209, 0.3741, 0.0441], ["P", 0.8657, 0.0902, 0.038], ["P", 0.5922, 0.8667, 0.0365], ["P", 0.8916, 0.621, 0.0438], ["Ga", 0.9842, 0.2107, 0.997], ["In", 0.2303, 0.0204, 0.991], ["Ga", 0.9998, 0.769, 0.0125], ["In", 0.2412, 0.4717, 0.9955], ["Ga", 0.5136, 0.2336, 0.0076], ["In", 0.7095, 0.9213, 0.9752], ["Ga", 0.4301, 0.7661, 0.0049], ["In", 0.7965, 0.4525, 0.0081], ["N", 0.0955, 0.7479, 0.9614], ["N", 0.9822, 0.6046, 0.7831], ["Si", 0.6576, 0.049, 0.4695], ["O", 0.8401, 0.4813, 0.919], ["N", 0.415, 0.4121, 0.9071], ["N", 0.1882, 0.7321, 0.8837], ["Si", 0.5019, 0.8641, 0.5617], ["O", 0.5314, 0.0321, 0.4934], ["Si", 0.2732, 0.0083, 0.6772], ["N", 0.2147, 0.4085, 0.7428], ["O", 0.0045, 0.6082, 0.5162], ["Si", 0.7405, 0.754, 0.5703], ["Si", 0.7506, 0.2554, 0.5247], ["O", 0.002, 0.9689, 0.6061], ["O", 0.4057, 0.9519, 0.8938], ["Si", 0.834, 0.844, 0.708], ["Si", 0.6885, 0.1577, 0.6089], ["O", 0.7377, 0.7337, 0.6955], ["O", 0.5195, 0.8298, 0.6674], ["N", 0.6002, 0.8345, 0.9292], ["N", 0.9515, 0.1582, 0.658], ["N", 0.0466, 0.3786, 0.8097], ["Si", 0.9066, 0.738, 0.7889], ["N", 0.9869, 0.8495, 0.8958], ["Si", 0.3342, 0.1732, 0.8025], ["Si", 0.1141, 0.3097, 0.7657], ["Si", 0.627, 0.2321, 0.6742], ["Si", 0.131, 0.0792, 0.4849], ["Si", 0.4273, 0.6539, 0.7775], ["Si", 0.4157, 0.5621, 0.9221], ["N", 0.3896, 0.8615, 0.5258], ["Si", 0.7353, 0.6609, 0.6555], ["Si", 0.5602, 0.5769, 0.5914], ["O", 0.9297, 0.4214, 0.4574], ["N", 0.4884, 0.7346, 0.5895], ["N", 0.4943, 0.4519, 0.5839], ["Si", 0.3517, 0.4044, 0.7627], ["Si", 0.0415, 0.7371, 0.8648], ["Si", 0.437, 0.0497, 0.7445], ["O", 0.1064, 0.161, 0.5225], ["Si", 0.7066, 0.3664, 0.8289], ["Si", 0.1683, 0.4621, 0.697], ["Si", 0.1156, 0.2788, 0.8392], ["N", 0.56, 0.1386, 0.6398], ["N", 0.9729, 0.8204, 0.826], ["O", 0.5528, 0.3008, 0.7091], ["Si", 0.5648, 0.2633, 0.7573], ["N", 0.0345, 0.5425, 0.7002], ["N", 0.6086, 0.4291, 0.8574], ["N", 0.8259, 0.4658, 0.8352], ["N", 0.6898, 0.1534, 0.5564], ["O", 0.7062, 0.3918, 0.5187], ["N", 0.8785, 0.3231, 0.9761], ["O", 0.5587, 0.549, 0.9309], ["Si", 0.4085, 0.9556, 0.4868], ["Si", 0.2281, 0.8567, 0.5214], ["N", 0.3869, 0.3986, 0.4483], ["Si", 0.1234, 0.3721, 0.6161], ["O", 0.8508, 0.5895, 0.6462], ["Si", 0.1637, 0.207, 0.9268], ["O", 0.602, 0.1292, 0.9745], ["Si", 0.9821, 0.8237, 0.9426], ["O", 0.7101, 0.7728, 0.6205], ["N", 0.7592, 0.9389, 0.4665], ["O", 0.2543, 0.0029, 0.498], ["O", 0.2894, 0.5378, 0.5111], ["N", 0.2931, 0.5892, 0.9502], ["O", 0.1644, 0.1409, 0.4423], ["N", 0.1891, 0.7746, 0.4815], ["O", 0.3561, 0.3481, 0.5275], ["O", 0.767, 0.8876, 0.8732], ["Si", 0.9015, 0.9122, 0.8598], ["N", 0.3336, 0.7068, 0.811], ["N", 0.0991, 0.1302, 0.9645], ["Si", 0.389, 0.3562, 0.5799], ["Si", 0.6345, 0.1763, 0.9303], ["Si", 0.3144, 0.7144, 0.8573], ["Si", 0.2246, 0.4355, 0.5374], ["O", 0.8868, 0.3821, 0.6783], ["O", 0.7246, 0.1816, 0.4813], ["N", 0.5991, 0.605, 0.642], ["O", 0.5251, 0.5182, 0.4999], ["O", 0.6455, 0.9206, 0.8009], ["Si", 0.8398, 0.2516, 0.6684], ["N", 0.1982, 0.2312, 0.8013], ["N", 0.6596, 0.8764, 0.5531], ["N", 0.9819, 0.5967, 0.8629], ["O", 0.8821, 0.7742, 0.572], ["N", 0.5724, 0.1125, 0.7562], ["Si", 0.8216, 0.3443, 0.9309], ["N", 0.7814, 0.0383, 0.6106], ["N", 0.409, 0.7023, 0.8965], ["Si", 0.9094, 0.0133, 0.6405], ["O", 0.0305, 0.4815, 0.6217], ["Si", 0.8966, 0.9321, 0.4883], ["O", 0.5935, 0.7587, 0.8522], ["Si", 0.2291, 0.7219, 0.9375], ["N", 0.7258, 0.279, 0.6354], ["O", 0.0545, 0.2772, 0.5873], ["N", 0.4348, 0.5133, 0.7693], ["N", 0.6666, 0.3234, 0.9304], ["O", 0.3968, 0.2172, 0.5904], ["O", 0.893, 0.2628, 0.5297], ["N", 0.417, 0.2738, 0.7749], ["Si", 0.7548, 0.0039, 0.5618], ["Si", 0.5579, 0.7482, 0.6322], ["O", 0.1537, 0.7087, 0.7372], ["O", 0.7508, 0.9335, 0.7345], ["O", 0.4029, 0.3299, 0.9815], ["N", 0.1108, 0.8541, 0.5486], ["O", 0.7233, 0.6089, 0.4777], ["O", 0.7656, 0.6689, 0.8928], ["N", 0.1124, 0.2258, 0.8821], ["Si", 0.4, 0.4547, 0.4943], ["O", 0.3242, 0.0378, 0.6337], ["Si", 0.0213, 0.649, 0.7363], ["Si", 0.8396, 0.5542, 0.8774], ["Si", 0.4503, 0.8368, 0.9197], ["O", 0.1504, 0.074, 0.6825], ["O", 0.7477, 0.2275, 0.8418], ["Si", 0.9656, 0.5037, 0.8195], ["O", 0.9351, 0.791, 0.4753], ["O", 0.7444, 0.0987, 0.9125], ["N", 0.9243, 0.7662, 0.7397], ["O", 0.9048, 0.0554, 0.8565], ["Si", 0.6412, 0.7792, 0.808], ["O", 0.4828, 0.9905, 0.5844], ["O", 0.5297, 0.1515, 0.8998], ["Si", 0.4389, 0.0962, 0.6136], ["O", 0.557, 0.7124, 0.7778], ["O", 0.3911, 0.7079, 0.7281], ["N", 0.0409, 0.2376, 0.7327], ["N", 0.0097, 0.0094, 0.4681], ["Si", 0.4368, 0.8342, 0.706], ["N", 0.4024, 0.9126, 0.4402], ["N", 0.0831, 0.5866, 0.4501], ["O", 0.7711, 0.7246, 0.8026], ["O", 0.2549, 0.5789, 0.6834], ["O", 0.6159, 0.0934, 0.4257], ["N", 0.8996, 0.9065, 0.672], ["O", 0.343, 0.0478, 0.7801], ["Si", 0.0311, 0.2706, 0.5402], ["N", 0.1509, 0.3355, 0.665], ["Si", 0.2557, 0.71, 0.7053], ["N", 0.8845, 0.971, 0.5367], ["Si", 0.4021, 0.0967, 0.8906], ["Si", 0.8214, 0.1585, 0.8751], ["N", 0.3447, 0.8302, 0.9596], ["N", 0.5025, 0.9171, 0.7384], ["O", 0.2068, 0.3433, 0.9442], ["O", 0.3703, 0.143, 0.8473], ["Si", 0.0569, 0.7034, 0.4826], ["N", 0.2438, 0.4107, 0.5865], ["N", 0.2928, 0.856, 0.6895], ["Si", 0.5737, 0.4214, 0.9032], ["Si", 0.022, 0.4929, 0.4863], ["Si", 0.6808, 0.783, 0.889], ["N", 0.3163, 0.1655, 0.9255], ["O", 0.8892, 0.2605, 0.8996], ["Si", 0.3492, 0.3131, 0.9368], ["Si", 0.9818, 0.8883, 0.5677], ["N", 0.6778, 0.6137, 0.5581], ["N", 0.0952, 0.393, 0.5173], ["O", 0.7453, 0.1943, 0.7006], ["Si", 0.9495, 0.4978, 0.6613], ["N", 0.8826, 0.8481, 0.9766], ["Si", 0.666, 0.5345, 0.5135], ["Si", 0.0742, 0.198, 0.6872], ["O", 0.6605, 0.3364, 0.7829], ["O", 0.3676, 0.0816, 0.7046], ["Si", 0.6344, 0.9736, 0.7565]]}, "definitions": "The barrier for holes is the channel's valence edge less the insulator's, and that for electrons is the insulator's conduction edge less the channel's. By our own rule, the glass's valence edge passes over one filled level for every 20 anions, which in oxides usually puts it 0.2 to 0.7 eV under the highest, and with nitrogen can put it further. Its conduction edge passes over up to as many empty levels that are spread over fewer than ten atoms.", "run_times": ["r²SCAN and HSE06 on the channel's crystal in our DFT code (8 atoms): 85 s on 16 vCPUs (Intel Xeon).", "melt, quench and vibrations of the glass with PET-MAD, 6 runs (125 atoms): 1,807 to 3,124 s each on 4 vCPUs (AMD EPYC).", "r²SCAN relaxation of the glass in our DFT code, 5 runs (125 atoms): 89 to 434 s each on 16 vCPUs (AMD EPYC).", "levels of the glass in our DFT code, once with HSE06 and twice with dielectric-dependent PBE0, 5 runs (125 atoms): 281 to 481 s each on 16 vCPUs (AMD EPYC, Intel Xeon).", "r²SCAN relaxation of the glass in our DFT code, with no result: 279 s on 16 vCPUs (AMD EPYC).", "melt and quench of the insulator on the channel with PET-MAD, 10 runs (259 atoms): 778 to 1,997 s each on 16 vCPUs (AMD EPYC, Intel Xeon).", "r²SCAN relaxation of the stack in our DFT code, 10 runs (259 atoms): 233 to 857 s each on 16 vCPUs (AMD EPYC, Intel Xeon)."]}